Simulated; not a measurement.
{"formula": "TiV4Si3", "space_group": "I4/mcm", "property": "relaxed structure and formation energy", "method": {"name": "r²SCAN", "program": "dft", "known_error": "On magnetic metals in our tests, it missed measured formation enthalpies by 0.08 eV per atom and volumes by 2% on average. Its competing phases and elements may have used any of our builds. Put on one zero, their energies agreed within 0.13 meV per atom in nine of ten, but about one magnetic run in fifty ended in another state."}, "notes": ["A learned potential took the relaxation's first steps, and DFT finished it. No distortion of lower symmetry was looked for, except any that an order of spins or orbitals brings, so the crystal may be unstable against one.", "The hull is built from a list of measured and predicted phases of these elements, in the same method. Most of those were relaxed by a learned potential and then loosely by DFT, which in a few left the potential's cell as it was.", "In our tests the cohesive energies of 22 transition metals missed by 0.4 eV per atom on average, and a compound carries its elements' errors in proportion.", "The states at the Fermi level are averaged over about 0.1 eV.", "A label such as Si1 counts that element's sites, in the structure's order.", "The formation energy is relative to ω-Ti (lower in r²SCAN than its usual form), bcc V and diamond Si.", "Our list of phases has no other structure of this formula, so none was compared."], "caution": "Some of these results are doubtful; see the notes after them.", "values": {"formation_energy_eV_per_atom": -0.59, "energy_above_hull_meV_per_atom": 91, "cohesive_energy_eV_per_atom": 5.26, "band_gap_eV": 0.0, "states_at_fermi_level_per_eV_per_atom": 0.69, "unenhanced_sommerfeld_coefficient_mJ_per_K2_per_mol_of_atoms": 1.62, "density_g_per_cm3": 5.22, "volume_Å3_per_atom": 13.36, "magnetic_order": "antiferromagnetic", "kind_of_order_is_decided_in_this_method": true, "net_moment_μB_per_formula_unit": 0.0, "dimensions_of_bonding": 3, "is_polar": false, "nearest_neighbours_Å": {"Si–Si": 2.35, "Ti–Ti": 2.35, "V–Si": 2.5}, "neighbours": {"Ti": "2 Ti at 2.35 Å, 4 Si at 2.57 Å and 8 V at 2.99 Å", "V": "6 Si at 2.50 to 2.73 Å, 7 V at 2.74 to 3.14 Å and 2 Ti at 2.99 Å", "Si1": "2 Si at 2.35 Å and 8 V at 2.51 Å", "Si2": "8 V (2 at 2.50, 2 at 2.54 and 4 at 2.73 Å) and 2 Ti at 2.57 Å"}, "lowest_mixture_of_other_formulas": [{"formula": "V5Si3", "space_group": "I4/mcm", "share_of_atoms": 0.667, "formation_energy_eV_per_atom": -0.622, "structure_is_from": "the Materials Project"}, {"formula": "Ti3V2Si3", "space_group": "P6_3/mcm", "share_of_atoms": 0.333, "formation_energy_eV_per_atom": -0.799, "structure_is_from": "the Materials Project"}], "energy_above_that_mixture_meV_per_atom": 91}, "structure": {"cell": {"a": 9.53, "c": 4.706}, "sites": [["Ti", "4b", 0, 0.5, 0.25], ["V", "16k", 0.0732, 0.2209, 0], ["Si", "4a", 0, 0, 0.25], ["Si", "8h", 0.1699, 0.6699, 0]], "relaxed_in": "r²SCAN", "before_relaxation": {"source": "a calculated one from the Materials Project", "space_group": "I4/mcm", "cell": {"a": 9.54, "c": 4.716}, "sites": [["Ti", "4b", 0, 0.5, 0.25], ["V", "16k", 0.072, 0.2201, 0], ["Si", "4a", 0, 0, 0.25], ["Si", "8h", 0.1703, 0.6703, 0]]}}, "notes_on_the_results": {"notes": ["The relaxed crystal is itself among the listed phases, one from the Materials Project, and the Materials Project or the COD lists a sample in its space group.", "DFT often gives a metal weak moments that the real one lacks, so this one's may not be real."]}, "run_times": {"relaxation_and_ground_state": ["The learned potential PET-OMat, first guess at the structure, which DFT may not use (16 atoms): 8 s on 4 vCPUs (AMD EPYC).", "r²SCAN single point, 4 runs (16 atoms): from 18 s (192 k-points, light settings) to 38 s (192 k-points, spin-polarised, light settings) on 4 vCPUs (Intel Xeon), summing to 1.7 min.", "r²SCAN single point, 32 runs: from 8 s to 67 s (both of those: 16 atoms, 192 k-points, spin-polarised, light settings) on 16 vCPUs (Intel Xeon), summing to 20 min.", "r²SCAN relaxation, 4 runs (16 atoms, 180 k-points, 6 steps): from 14 s to 36 s (spin-polarised) on 16 vCPUs (Intel Xeon), summing to 1.8 min.", "r²SCAN single point with band energies (16 atoms, 648 k-points, bands at 166 k-points, spin-polarised): 2.4 min on 16 vCPUs (Intel Xeon).", "Together these used 6.4 vCPU-hours."]}}